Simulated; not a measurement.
{"formula": "Zr3GeO8", "space_group": "I-42m", "property": "point defect", "of": {"defect": "Al on Zr's site", "site": ["Zr", "4d", 0, 0.5, 0.25]}, "method": {"name": "HSE06 supercell at one k-point, with the atoms relaxed from where r²SCAN left them after a search in PBEsol, and corrected for its size, with r²SCAN's changes of energy in a larger supercell of 144 atoms", "program": "VASP 6.6.1, with our DFT code for the band gap and the permittivities, and pydefect 0.10.1 for the correction", "known_error": "Only two deep acceptors' levels were checked, which were 0.06 and 0.13 eV deeper than measured; those tests had no larger supercell and no relaxation in the hybrid."}, "notes": ["Each charge's spin was chosen in PBEsol, at a k-point that splits degenerate levels, so a higher one may be the true one. Only the nearest neighbours are listed, so longer bonds may be left out. An element's sites are numbered in the order in which the structure lists them.", "The remaining notes are on the crystal's structure and ground state.", "The gap in r²SCAN is typically 20 to 30% too narrow, by our tests."], "caution": "Some of these results are doubtful; see the notes after them.", "values": {"host_band_gap_eV": 5.72, "stable_charges": [3, 2, -1], "further_charges_may_be_stable": true, "transition_levels": [{"charges": "+3/+2", "above_valence_band_eV": 0.68, "below_conduction_band_eV": 5.04}, {"charges": "+2/-1", "above_valence_band_eV": 1.06, "below_conduction_band_eV": 4.66}]}, "structure": {"cell": {"a": 5.015, "c": 10.493}, "sites": [["Zr", "2a", 0, 0, 0], ["Zr", "4d", 0, 0.5, 0.25], ["Ge", "2b", 0, 0, 0.5], ["O", "8i", 0.1961, 0.1961, 0.1598], ["O", "8i", 0.2132, 0.2132, 0.4113]], "relaxed_in": "r²SCAN", "starting_structure": "a measured one from the Crystallography Open Database"}, "ground_state": {"method": "r²SCAN", "program": "our DFT code", "energy_above_hull_meV_per_atom": 2, "magnetic_order": "none"}, "notes_on_the_results": {"notes": ["Charges from +3 to −1 were calculated, in a supercell of 60 atoms whose images lie 9.5 Å apart. There, at one mean-value k-point, away from Γ, VASP relaxed 36 defect structures with PBEsol, and then, with r²SCAN, the best at each charge that the defect held. A relaxation stops, often at its first step in the second functional, once it is predicted to gain under 4 meV more in the first or 8 meV in the second, and that gain is counted. One that runs out of steps may have up to 50 meV left. The size correction (after Kumagai and Oba) uses a static permittivity of 16 to 27 by axis. Each of two sites of Zr had its own search through the charges. The numbers here are for the site Zr2, on which the defect costs least in r²SCAN, to within 0.05 eV, at a charge of +2.", "VASP then relaxed the perfect cell and five of the defect's structures in HSE06, on the same lattice. The perfect cell's atoms hardly moved. The valence-band top is the perfect cell's highest level, moved by r²SCAN's step from its k-point to the true top, and the gap of 5.7 eV is HSE06's by our DFT code.", "With r²SCAN, VASP also relaxed the states that are stable or nearly so in a larger supercell, of 144 atoms whose images lie 11.9 Å apart, and corrected them likewise. That changed their energies by +0.29 eV at +2, +0.11 eV at +1, +0.10 eV at 0 and +0.21 eV at −1. HSE06 wasn't run in that cell, and its energies at those charges are given the same changes.", "As the Fermi level rises through the gap, the defect's charge goes from +3 to +2, then −1. (+3/+2) lies 0.68 eV above the valence-band top and 5.04 eV below the conduction-band bottom. (+2/−1) lies 1.06 eV above the valence-band top and 4.66 eV below the conduction-band bottom. It takes more than one electron at once (negative U), and there the charge +1 lies 0.03 eV higher and 0 lies 0.33 eV higher.", "Counting from the valence-band top, the study from r²SCAN's energies, in the same gap, has (+2/−1) at 0.95 eV.", "At a charge of −1, it has 4 O at 1.83 Å, where Zr had 8 O at 2.04 to 2.47 Å. At a charge of +2, with one unpaired electron and 91% of the atoms' spin on two O, it has 5 O at 1.80 to 2.05 Å, where Zr had 8 O at 2.04 to 2.47 Å, and lies 0.7 Å off the site, and one O atom has moved 1.0 Å off its site. At a charge of +3, with two unpaired electrons and 77% of the atoms' spin on three O, it has 6 O at 1.78 to 2.47 Å, where Zr had 8 O at 2.04 to 2.47 Å, and lies 0.7 Å off the site, and one O atom has moved 1.1 Å off its site.", "The defect's own relaxation in HSE06 gained 0.16 eV at +3, 0.05 eV at +2, 0.06 eV at +1, 0.02 eV at 0 and 0.02 eV at −1.", "The following capture's numbers are only for information, and aren't settled, since one of its two states isn't counted as stable. At a charge of 0 the defect can capture an electron from the conduction-band bottom, which frees 4.99 eV. The atoms then move, by 2.8 amu^½ Å in mass-weighted distance, and give 1.47 eV to phonons, so the emission peaks at 3.52 eV. Of that relaxation, 0.40 eV is the correction for the cell's size, mostly for the ions' polarisation beyond it. The motion and its forces are only those within the cell. By the forces that set off that motion, the phonons' mean energy is 49 meV, and so the Huang–Rhys factor is 30. That makes the band 0.63 eV wide at half its height in the cold, and 0.74 eV at 300 K. The two states' parabolas cross 2.1 eV up, which is the classical barrier to capture without light. Any error in HSE06's gap passes into these energies. This capture is at the level (0/−1), 0.73 eV above the valence-band top and 4.99 eV below the conduction-band bottom. That isn't among the levels above, since the state at a charge of 0 misses being stable by 0.33 eV where it comes nearest. In that state, with one unpaired electron and 75% of the atoms' spin on one O, it has 5 O at 1.79 to 2.41 Å, where Zr had 8 O at 2.04 to 2.47 Å.", "The levels on the other site are only for information, and are from r²SCAN's energies in the first supercell, counted from HSE06's valence-band top. On Zr1 it costs 1.93 eV more in mid-gap, and has (+1/−1) at 1.19 eV.", "The larger supercell raises the level (+3/+2) by 0.29 eV, or 5% of the gap. That move may be false, since the charge +3 wasn't run there and got no change. HSE06 often makes so wide a gap too narrow, by a few tenths of an eV or, in the widest, by over 2 eV, so levels may lie further from one edge or both than is given, and one just inside the true gap may be missed."]}, "run_times": {"this_property": ["Our DFT code, r²SCAN single point (12 atoms, 75 k-points): 4 s on 4 vCPUs (AMD EPYC 9R45).", "Our DFT code, HSE06 single point with band energies (12 atoms, 75 k-points, bands at 6 k-points): 53 s on 16 vCPUs (AMD EPYC).", "Our DFT code, r²SCAN single point with band energies (12 atoms, 147 k-points, bands at 4 k-points): 10 s on 4 vCPUs (Intel Xeon 6975P-C).", "Our DFT code, r²SCAN DFPT Γ-point phonons, permittivity and Born charges with their ground state (12 atoms, 75 k-points, 75-point k-mesh for the density and further k-points of its own for the field's response): 77 s on 4 vCPUs (Intel Xeon Platinum 8488C).", "pydefect, finite-size charge corrections, 56 runs: 2 to 3 s each on 4 vCPUs, summing to 1.9 min.", "Its runs, timed or not, include those on the perfect crystal, and the semilocal search for the defect's structures."]}}